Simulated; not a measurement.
{"formula": "NbI5", "space_group": "P-1", "property": "relaxed structure and ground state", "method": {"name": "r²SCANh", "program": "dft", "in_general": "The crystal is relaxed with density functional theory in a plane-wave PAW code, using r²SCANh, a hybrid of r²SCAN with a tenth of exact exchange, with spin. DFT starts from a learned potential's guess (PET-MAD or PET-OMat) where that lies near the starting structure, and from the starting structure too where the guess goes far. A few collinear magnetic orders are tried wherever a moment survives, and the relaxation keeps the starting symmetry unless such an order lowers it. All this is at 0 K, for perfectly ordered crystals, without zero-point energy, spin–orbit coupling, a Hubbard U or long-range dispersion forces. Here r²SCAN relaxes each crystal first and searches its magnetic orders. r²SCANh then relaxes it again on a coarser k-mesh, and its energy is corrected to the usual mesh by the change that r²SCAN shows between the two. That leaves an error of about 2 meV per atom in an insulator, and up to 20 in a metal. Where both functionals give a crystal no moments and a gap of over 0.15 eV, and r²SCAN shows that the coarser mesh displaces its structure, that is corrected in the same way.", "caveats": ["Spin–orbit coupling, which is left out, may narrow this gap. In our tests on 207 iodides, pooled over methods from PBE and r²SCAN to hybrids and G₀W₀, it took 0.2 eV off the gap in the median, and up to 0.5."]}, "structure": {"cell": {"a": 7.267, "b": 7.849, "c": 10.591, "alpha": 109.29, "beta": 91.14, "gamma": 116.01}, "sites": [["Nb", "2i", 0.1043, 0.2206, 0.2228], ["I", "2i", 0.076, 0.8175, 0.5665], ["I", "2i", 0.1218, 0.6188, 0.8496], ["I", "2i", 0.2363, 0.1813, 0.9563], ["I", "2i", 0.307, 0.0102, 0.2505], ["I", "2i", 0.4464, 0.5783, 0.3306]], "relaxed_in": "r²SCANh", "starting_structure": "a measured one from the Crystallography Open Database", "before_relaxation": {"space_group": "P-1", "cell": {"a": 6.977, "b": 7.591, "c": 10.322, "alpha": 109.07, "beta": 90.93, "gamma": 116.17}, "sites": [["Nb", "2i", 0.1066, 0.2243, 0.2242], ["I", "2i", 0.0781, 0.8134, 0.5585], ["I", "2i", 0.1271, 0.6116, 0.8508], ["I", "2i", 0.2483, 0.1893, 0.9545], ["I", "2i", 0.3154, 0.0051, 0.2512], ["I", "2i", 0.4618, 0.5921, 0.3364]]}}, "values": {"volume_Å3_per_atom": 41.89, "density_g_per_cm3": 4.81, "formation_energy_eV_per_atom": -0.562, "band_gap_eV": 1.55, "least_direct_gap_eV": 1.66, "magnetic_order": "none"}, "measured": ["Measured at an unlisted temperature: a = 6.977 Å, b = 7.591 Å, c = 10.322 Å, α = 109.07°, β = 90.93° and γ = 116.17° (Zeitschrift für Naturforschung B 35, 12, 1980; COD 7221145). The relaxed volume is 10.4% larger. In the measured cell, the relaxed fractional coordinates put every atom within 0.11 Å of its measured place."], "notes_on_the_results": {"notes": ["Relaxed NbI₅: space group P-1, 12 atoms in the primitive cell, 41.89 Å³ per atom, 4.81 g/cm³", "Neighbours: Nb has 6 I at 2.65 to 2.96 Å [NbI₆ octahedron, uneven bonds, angles 79 to 104°]. I1 has 1 Nb at 2.65 Å. I2 has 1 Nb at 2.70 Å. I3 has 2 Nb at 2.95 and 2.96 Å (101° apart). I4 has 1 Nb at 2.72 Å. I5 has 1 Nb at 2.65 Å.", "The strongest bonds, judged by their lengths, form separate Nb₂I₁₀ groups, and the shortest contact between those is I–I at 4.10 Å.", "Formation energy: −0.562 eV per atom, from bcc Nb (space group Im-3m) and solid I₂ (space group Cmce).", "Magnetism: no moments.", "r²SCAN had relaxed the crystal to 41.84 Å³ per atom.", "Band gap (r²SCANh): 1.55 eV, indirect, from a point near k = (0.14, −0.13, 0.03) to a point near k = (0.37, 0.15, −0.39). The least direct gap is 1.66 eV, at a point near k = (0.19, −0.12, 0.03). Spin–orbit coupling, which is left out, may narrow this gap. In our tests on 207 iodides, pooled over methods from PBE and r²SCAN to hybrids and G₀W₀, it took 0.2 eV off the gap in the median, and up to 0.5. On this structure r²SCAN's gap is 1.04 eV, and its least direct gap is 1.15 eV. Here k is in the reciprocal axes of the conventional cell."]}, "run_times": {"this_calculation": ["r²SCAN single point, 2 runs (12 atoms): 8 s (12 k-points) and 30 s (24 k-points, spin-polarised) on 4 vCPUs (AMD EPYC).", "r²SCAN single point (12 atoms, 96 k-points): 19 s on 16 vCPUs (AMD EPYC).", "r²SCAN relaxation, 2 runs (12 atoms): 16 s (90 k-points, 2 steps) and 23 s (24 k-points, 7 steps) on 16 vCPUs (Intel Xeon).", "r²SCANh relaxation (12 atoms, 12 k-points, 6 steps): 62 s on 16 vCPUs (AMD EPYC).", "r²SCAN single point with band energies, 3 runs (12 atoms, 24 k-points): from 12 s (bands at 93 k-points) to 14 s (bands at 45 k-points) on 16 vCPUs, summing to 38 s.", "r²SCANh single point with band energies (12 atoms, 36 k-points, bands at 9 k-points): 69 s on 32 vCPUs (Intel Xeon).", "Together these used 81 vCPU-minutes."]}}